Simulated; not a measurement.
{"title": "First ligand exchange, on hydroxylated wurtzite ZnO(0001), with 5.6 bridging OH per nm²: ZnEt₂ binds at O–H and loses Et as C₂H₆", "sort": "first ligand exchange", "process": "Steps of this sort occur in a precursor's half-cycle of atomic layer deposition. These molecules and this surface are one of many combinations that were calculated for comparison, and need not be a working process.", "equation": "O–H* + ZnEt₂ → O–ZnEt* + C₂H₆", "notation": "A star marks what is bound to the surface. Et is ethyl.", "surface": "hydroxylated wurtzite ZnO(0001), with 5.6 bridging OH per nm²", "molecules": ["ZnEt₂, diethylzinc (DEZ)", "C₂H₆, ethane"], "series": [{"series": "on several surfaces: ZnEt₂ binds at X–H and loses Et as C₂H₆", "what_changes": "the surface", "here": "hydroxylated wurtzite ZnO(0001), with 5.6 bridging OH per nm²"}, {"series": "on hydroxylated wurtzite ZnO(0001), with 5.6 bridging OH per nm²: ZnL₂ binds at O–H and loses L as HL", "what_changes": "the ligand L", "here": "Et"}, {"series": "on hydroxylated wurtzite ZnO(0001), with 5.6 bridging OH per nm²: ZnEt₂ loses one Et after another, the first as it arrives from the gas", "what_changes": "the number of ligands already lost", "here": 0}], "method": {"slab": "The slab was cut from the bulk crystal, with 4 bilayers, of which the lowest 2 are held. It has one OH for every two top Zn, at places that were sought with the learned potential PET-MAD and ranked in r²SCAN+rVV10. Its back has H on half of the O, which fills its bands. The cell has r²SCAN+rVV10's own lattice constants. The slab is undoped, so the field of the crystal's spontaneous polarisation isn't screened by carriers. For this record DFT relaxed all but the 54 held atoms of the slab's 114 (Zn₄₈H₁₂O₅₄), in a periodic cell of 11.17 by 11.17 Å at 120° (1.08 nm²) that is 27.5 Å high.", "dft": "Plane-wave PAW DFT in our DFT code, with a cutoff of 540 eV (around which the plane waves fade out), the Γ point alone, Gaussian smearing of 0.01 eV and a dipole correction. Each gas is one molecule in a box, at the same cutoff. Structures were converged on r²SCAN+rVV10's own forces, to 0.03 eV/Å unless a doubt says otherwise, by our optimiser, in which a learned potential only chooses the next point. Each energy is then a single point with a search for lower electronic states, magnetic ones included. The values in HSE06-D3(BJ), rev-vdW-DF2, RPBE and ωB97M-V are such single points on r²SCAN+rVV10's structures, and not those methods' own minima or saddles. RPBE has no dispersion term, so can put a state that dispersion binds, as it does a large adsorbed molecule, far too high.", "search": "Paths were searched with the potential PET-MAD (PET-MAD-S 1.6, learned from r²SCAN without spin), with D3(BJ) added. From 16 choices of reacting atoms it relaxed 215 poses with the bonds half made, tried to climb from 32 of them to saddles, and drove the bonds from 20 other starts, and found 43 paths, repeats included. The choices were of these sorts: at an OH bonded to three Zn, with that group's own hydrogen; at an OH bonded to three Zn, with the proton of a neighbour, an OH bonded to three Zn; at an O atom bonded to four Zn, with the proton of a neighbour, an OH bonded to three Zn; at an OH bonded to three Zn, with that group's own hydrogen, from a start that also touches an O atom bonded to four Zn; at an OH bonded to three Zn, with that group's own hydrogen, from a start that also touches an OH bonded to three Zn. A second learned potential made 192 further searches for saddles and relaxed 200 poses of the adsorbed gas. The path that is given began as the second potential's proposal. 9 of the lowest paths were then tried in DFT. The record gives one that runs downhill from the gas if there is one, and otherwise the lowest, preferring those without side reactions. Each saddle has a negative curvature in DFT, and was followed down on both sides. A lower path, or another reaction altogether, may exist. Any barrier between the gas and the path's start wasn't searched for in DFT.", "zero_point_terms": "They are harmonic, from the vibrations of 19 atoms at and around the reacting bonds, with all the others held. Each is for r²SCAN+rVV10's own states, and needn't suit a method whose value is between others. None is given for a value whose free molecule isn't wholly among those atoms.", "warnings": "The optimiser's points go through the program's interface for dynamics, which can warn of a trajectory's energy whenever the search jumps to an unrelated structure. A real change of electronic state at a given structure shows against its single point, and is then listed as a doubt."}, "known_errors": ["This sort of step missed our check against measurements. Against 4 measured apparent activation energies, of silanes with silica's OH and of water with Al–CH₃, with zero-point terms added, r²SCAN+rVV10 was off by 0.27 eV on average (31% of their mean size), and too low in 2. On the same structures the error was 0.26 eV (30%) in HSE06-D3(BJ), 0.28 eV (33%) in rev-vdW-DF2, 0.48 eV (56%) in RPBE. Of 5 differences over 0.3 eV between those cases, r²SCAN+rVV10 had the right sign in 3, and was off by 0.45 eV (55%) on average. One reference was measured in supercritical CO₂, and one is our slope through two measured rates. No barrier of a metal precursor, or on a nitride, was checked. As a rough test of energies, one molecule's ligand exchanges in r²SCAN+rVV10 released this share of a whole cycle's measured heat, which includes the film's condensation: 72% for Al₂O₃.", "In 97 random steps of this kind, searched with one potential, a second search with twice the tries found a path more than 0.1 eV lower, or one with no barrier, in 16, where barriers averaged 0.9 eV. Three slower ones hadn't ended, and neither search can find a mechanism that wasn't among its routes.", "On our structures, mostly of non-metals, VASP's single points repeated 133 of r²SCAN+rVV10's barriers to 0.008 eV on average (1% of their mean size), and 159 reaction energies to 0.012 eV (1%). A finer k-mesh moved such values by under 0.01 eV on average (under 1%), and by 0.17 eV at most.", "Energies are electronic ones, extrapolated to no smearing, with no zero-point, thermal or entropy terms and no spin–orbit coupling. They hold for this slab and coverage, and the slab's size wasn't varied for this case."], "doubts": ["Some of these results are doubtful; see the notes after them."], "reacting_bonds": {"site_and_mechanism": "at an OH bonded to three Zn, with that group's own hydrogen, from a start that also touches an O atom bonded to four Zn (as the search began, since a pair that it drew together doesn't meet on the path)", "bonds_to_form": ["H111–C124", "Zn115–O105"], "bonds_to_break": ["O105–H111", "Zn115–C124"], "pairs_that_the_search_drew_together": ["Zn115–O82"]}, "outcome": "Two saddles were found on the path.", "values": [{"quantity": "barrier", "definition": "The energy of saddle 2 less that of intermediate 1. It's the path's largest rise from a minimum to a later saddle.", "eV": {"r²SCAN+rVV10": 1.17, "HSE06-D3(BJ)": 1.21, "rev-vdW-DF2": 0.98, "RPBE": 0.78, "ωB97M-V": 1.31}, "agreement": "The slab's 4 methods with dispersion span 0.33 eV, or 28% of r²SCAN+rVV10's value.", "zero_point_term_to_add_eV": {"r²SCAN+rVV10": -0.12}}, {"quantity": "saddle's energy from the gas", "definition": "The energy of saddle 2 less that of the reactants apart. It's negative where the saddle lies below the gas's level.", "eV": {"r²SCAN+rVV10": -0.9, "HSE06-D3(BJ)": -0.92, "rev-vdW-DF2": -0.62, "RPBE": 0.43, "ωB97M-V": -0.66}, "agreement": "The slab's 4 methods with dispersion agree on the sign, and span 0.30 eV, or 33% of r²SCAN+rVV10's value. RPBE, without dispersion, has the opposite sign to r²SCAN+rVV10."}, {"quantity": "reverse barrier", "definition": "The energy of saddle 2 less that of the path's end. It's the largest such rise on the way back from the path's end.", "eV": {"r²SCAN+rVV10": 1.01, "HSE06-D3(BJ)": 0.98, "rev-vdW-DF2": 1.0, "RPBE": 1.2, "ωB97M-V": 1.14}, "agreement": "The slab's 4 methods with dispersion span 0.16 eV, or 16% of r²SCAN+rVV10's value.", "zero_point_term_to_add_eV": {"r²SCAN+rVV10": -0.13}}, {"quantity": "adsorption energy", "definition": "The energy of the path's start less that of the reactants apart. It's negative where the gas binds, before it reacts. Only places near the reacting sites were searched.", "eV": {"r²SCAN+rVV10": -1.46, "HSE06-D3(BJ)": -1.42, "rev-vdW-DF2": -0.96, "RPBE": 0.36, "ωB97M-V": -1.34}, "agreement": "The slab's 4 methods with dispersion agree on the sign, and span 0.50 eV, or 34% of r²SCAN+rVV10's value. RPBE, without dispersion, has the opposite sign to r²SCAN+rVV10."}, {"quantity": "reaction energy", "definition": "The energy of the products apart less that of the reactants apart. It's negative where the step releases energy. The surface after was relaxed from this path's end, and may not be in its lowest form.", "eV": {"r²SCAN+rVV10": -1.47, "HSE06-D3(BJ)": -1.48, "rev-vdW-DF2": -1.33, "RPBE": -1.1, "ωB97M-V": -1.36}, "agreement": "The slab's 4 methods with dispersion agree on the sign, and span 0.15 eV, or 10% of r²SCAN+rVV10's value. RPBE, without dispersion, has the same sign as r²SCAN+rVV10."}, {"quantity": "reaction energy to the lowest product found", "definition": "The same equation's energy, to the lowest product of a separate search over sites and conformers, which a learned potential proposed and DFT relaxed. No path to that product was calculated. This case's series take this value. Its route or site, before it relaxed: at an OH bonded to three Zn, with that group's own hydrogen, from a start that also touches an O atom bonded to four Zn. In it O84 is bonded to Zn102, Zn72, Zn96 and Zn93; O106 is bonded to Zn115, Zn94, Zn102 and Zn92; Zn115 is bonded to O106, C117 and O105. It's the lower of the two in r²SCAN+rVV10, but in RPBE the product of the plain reaction energy lies lower.", "eV": {"r²SCAN+rVV10": -1.53, "HSE06-D3(BJ)": -1.52, "rev-vdW-DF2": -1.33, "RPBE": -0.88, "ωB97M-V": -1.39}, "agreement": "The slab's 4 methods with dispersion agree on the sign, and span 0.20 eV, or 13% of r²SCAN+rVV10's value. RPBE, without dispersion, has the same sign as r²SCAN+rVV10."}, {"quantity": "reaction energy before anything leaves", "definition": "The energy of the path's end less that of the reactants apart.", "eV": {"r²SCAN+rVV10": -1.91, "HSE06-D3(BJ)": -1.89, "rev-vdW-DF2": -1.63, "RPBE": -0.77, "ωB97M-V": -1.8}, "agreement": "The slab's 4 methods with dispersion agree on the sign, and span 0.28 eV, or 15% of r²SCAN+rVV10's value. RPBE, without dispersion, has the same sign as r²SCAN+rVV10."}, {"quantity": "desorption energy of what leaves", "definition": "The energy of the products apart less that of the path's end. It includes the surface's relaxation afterwards, and no barrier to it was searched for.", "eV": {"r²SCAN+rVV10": 0.44, "HSE06-D3(BJ)": 0.41, "rev-vdW-DF2": 0.3, "RPBE": -0.33, "ωB97M-V": 0.44}, "agreement": "The slab's 4 methods with dispersion agree on the sign, and span 0.14 eV, or 32% of r²SCAN+rVV10's value. RPBE, without dispersion, has the opposite sign to r²SCAN+rVV10.", "zero_point_term_to_add_eV": {"r²SCAN+rVV10": -0.03}}], "rate_constants": {"about": "log₁₀ of rates in s⁻¹ over one saddle at one site, by harmonic transition-state theory. Each takes its method's energies, and r²SCAN+rVV10's quantum vibrations of the atoms that the zero-point terms cover, with those under 50 cm⁻¹ raised to that. The spread is that of the methods with dispersion. It isn't the whole error, since tunnelling, other paths, anharmonic motion and the other atoms' entropy are left out. None is given where a barrier is too low for the theory, or from a molecule that the method binds by under 3kT. They haven't been checked against measurements, and aren't rates of growth or etching.", "tables": [{"of": "From intermediate 1 over saddle 2.", "rates": [{"celsius": 100, "log10_per_second": {"r²SCAN+rVV10": -2.0, "HSE06-D3(BJ)": -2.5, "rev-vdW-DF2": 0.6, "RPBE": 3.3, "ωB97M-V": -3.8}, "spread_in_decades": 4.4}, {"celsius": 200, "log10_per_second": {"r²SCAN+rVV10": 1.0, "HSE06-D3(BJ)": 0.6, "rev-vdW-DF2": 3.1, "RPBE": 5.2, "ωB97M-V": -0.4}, "spread_in_decades": 3.5}, {"celsius": 300, "log10_per_second": {"r²SCAN+rVV10": 3.0, "HSE06-D3(BJ)": 2.7, "rev-vdW-DF2": 4.7, "RPBE": 6.4, "ωB97M-V": 1.8}, "spread_in_decades": 2.9}, {"celsius": 400, "log10_per_second": {"r²SCAN+rVV10": 4.4, "HSE06-D3(BJ)": 4.1, "rev-vdW-DF2": 5.8, "RPBE": 7.3, "ωB97M-V": 3.3}, "spread_in_decades": 2.5}]}, {"of": "Backwards from the path's end over saddle 2. The molecule can desorb instead, so this doesn't rank gases by how readily they react.", "rates": [{"celsius": 100, "log10_per_second": {"r²SCAN+rVV10": -0.1, "HSE06-D3(BJ)": 0.3, "rev-vdW-DF2": -0.1, "RPBE": null, "ωB97M-V": -1.9}, "spread_in_decades": 2.2}, {"celsius": 200, "log10_per_second": {"r²SCAN+rVV10": 2.3, "HSE06-D3(BJ)": 2.7, "rev-vdW-DF2": 2.4, "RPBE": null, "ωB97M-V": 0.9}, "spread_in_decades": 1.8}, {"celsius": 300, "log10_per_second": {"r²SCAN+rVV10": 4.0, "HSE06-D3(BJ)": 4.2, "rev-vdW-DF2": 4.0, "RPBE": null, "ωB97M-V": 2.8}, "spread_in_decades": 1.4}, {"celsius": 400, "log10_per_second": {"r²SCAN+rVV10": 5.1, "HSE06-D3(BJ)": 5.3, "rev-vdW-DF2": 5.1, "RPBE": null, "ωB97M-V": 4.1}, "spread_in_decades": 1.2}]}]}, "notes": ["Where two minima follow each other on the path, the saddle between them wasn't located. They can differ in conformation or in bonding."], "states": {"about": "All of these are r²SCAN+rVV10's, unless a key names another method. An atom's number is its place in the cell, and a bonded neighbour is any atom within about 1.3 times the sum of the covalent radii, which at a saddle can be a mere contact. Energies count from the surface before the step, with any arriving gas far away. An imaginary wavenumber is from DFT's curvature along a direction that the optimiser's model gave, so its size is a lower limit. Stiff vibrations are the harmonic ones above 1300 cm⁻¹, of the atoms around the reacting bonds alone. A slab's gap and edges are those of the whole thin slab at its k-points, surface states and underside included, so they aren't the material's own. Where a molecule has no bound empty level, its LUMO is a state of its box. The dipole is the whole cell's, and is positive where its positive end is on top.", "in_order": [{"state": "the surface before the step", "is": "a minimum", "lengths_Å": {"O105–H111": 0.96}, "stiff_vibrations_per_cm": [3834], "bonded_neighbours_Å": {"O82": "Zn100 1.95, Zn70 2.01, Zn94 2.05, Zn91 2.05", "O105": "H111 0.96, Zn99 2.09, Zn91 2.20, Zn94 2.20", "H111": "O105 0.96"}, "bader_charges_e": {"O82": -1.27, "O105": -1.25, "H111": 0.54}, "gap_eV": {"r²SCAN+rVV10": 1.57, "HSE06-D3(BJ)": 2.86}, "band_edges_from_the_vacuum_eV": {"r²SCAN+rVV10": {"highest_filled": -4.23, "lowest_empty": -2.67}, "HSE06-D3(BJ)": {"highest_filled": -4.99, "lowest_empty": -2.13}}, "dipole_e_Å": 0.35}, {"state": "the arriving gas", "is": "a molecule of ZnC₄H₁₀", "lengths_Å": {"Zn115–C124": 1.93}, "bonded_neighbours_Å": {"Zn115": "C124 1.93, C117 1.93", "C124": "H128 1.10, H129 1.10, C123 1.53, Zn115 1.93"}, "bader_charges_e": {"Zn115": 0.78, "C124": -0.31}, "homo_lumo_gap_eV": {"r²SCAN+rVV10": 5.15, "HSE06-D3(BJ)": 5.59}}, {"state": "the path's start", "is": "a minimum", "energy_eV": -1.46, "lengths_Å": {"H111–C124": 3.15, "Zn115–O105": 1.98, "O105–H111": 0.96, "Zn115–C124": 2.14, "Zn115–O82": 2.75}, "bonded_neighbours_Å": {"O82": "Zn100 1.99, Zn94 2.03, Zn91 2.03, Zn70 2.06", "O105": "H111 0.96, Zn115 1.98, Zn99 2.01", "H111": "O105 0.96", "Zn115": "C117 1.98, C124 2.14, O105 1.98, Zn91 2.88", "C124": "H129 1.10, H128 1.11, C123 1.53, Zn115 2.14, Zn94 2.22"}, "bader_charges_e": {"O82": -1.27, "O105": -1.23, "H111": 0.55, "Zn115": 0.95, "C124": -0.38, "sum over the atoms from the gas": 0.05}, "gap_eV": {"r²SCAN+rVV10": 1.64, "HSE06-D3(BJ)": 2.94}, "dipole_e_Å": 0.12, "other_bonds_since_the_reactants": "Zn91–Zn115, Zn94–C124, Zn96–O106 and Zn97–O106 formed, and Zn91–O105, Zn92–O106, Zn94–O105 and Zn94–O106 parted"}, {"state": "saddle 1", "is": "a saddle", "energy_eV": -1.31, "lengths_Å": {"H111–C124": 3.03, "Zn115–O105": 1.88, "O105–H111": 0.96, "Zn115–C124": 2.63, "Zn115–O82": 3.03}, "angles_deg": {"O105–H111–C124": 99, "Zn115–C124–H111": 49, "H111–O105–Zn115": 110, "C124–Zn115–O105": 94}, "imaginary_wavenumber_per_cm": 153, "bonded_neighbours_Å": {"O82": "Zn100 1.98, Zn91 1.99, Zn70 2.05, Zn94 2.06", "O105": "H111 0.96, Zn115 1.88, Zn99 2.05", "H111": "O105 0.96", "Zn115": "O105 1.88, C117 1.95, Zn91 2.80, Zn94 2.86", "C124": "H129 1.10, H128 1.10, C123 1.53, Zn94 2.05"}, "bader_charges_e": {"O82": -1.26, "O105": -1.21, "H111": 0.56, "Zn115": 0.98, "C124": -0.31}, "gap_eV": {"r²SCAN+rVV10": 1.65, "HSE06-D3(BJ)": 2.93}, "dipole_e_Å": 0.13, "other_bonds_since_the_reactants": "Zn91–Zn115, Zn94–Zn115, Zn94–C124, Zn96–O106 and Zn97–O106 formed, and Zn91–O105, Zn92–O106, Zn94–O105 and Zn94–O106 parted"}, {"state": "intermediate 1", "is": "a minimum", "energy_eV": -2.07, "lengths_Å": {"H111–C124": 2.55, "Zn115–O105": 1.93, "O105–H111": 0.96, "Zn115–C124": 3.89, "Zn115–O82": 3.87}, "bonded_neighbours_Å": {"O82": "Zn91 1.92, Zn100 1.97, Zn70 2.01, Zn94 2.06", "O105": "H111 0.96, Zn115 1.93, Zn99 1.99", "H111": "O105 0.96", "Zn115": "O105 1.93, O108 1.94, C117 1.98, Zn91 2.76", "C124": "H128 1.10, H129 1.10, C123 1.53, Zn94 2.00"}, "bader_charges_e": {"O82": -1.27, "O105": -1.23, "H111": 0.57, "Zn115": 1.05, "C124": -0.29}, "gap_eV": {"r²SCAN+rVV10": 1.44, "HSE06-D3(BJ)": 2.42}, "dipole_e_Å": -0.17, "other_bonds_since_the_reactants": "Zn91–Zn115, Zn94–C124, Zn96–O106, Zn97–O106 and O108–Zn115 formed, and Zn91–O105, Zn91–O108, Zn92–O106, Zn94–O105, Zn94–O106 and Zn96–O108 parted"}, {"state": "intermediate 2", "is": "a minimum", "energy_eV": -1.44, "lengths_Å": {"H111–C124": 2.17, "Zn115–O105": 2.01, "O105–H111": 0.97, "Zn115–C124": 4.38, "Zn115–O82": 4.9}, "other_bonds_since_the_reactants": "Zn94–C124 and O108–Zn115 formed, and Zn91–O108, Zn93–O104, Zn94–O105, Zn94–O106 and Zn96–O108 parted"}, {"state": "saddle 2", "is": "a saddle", "energy_eV": -0.9, "lengths_Å": {"H111–C124": 1.4, "Zn115–O105": 1.93, "O105–H111": 1.26, "Zn115–C124": 3.75, "Zn115–O82": 4.69}, "angles_deg": {"O105–H111–C124": 164, "Zn115–C124–H111": 36, "H111–O105–Zn115": 117, "C124–Zn115–O105": 42}, "imaginary_wavenumber_per_cm": 1185, "bonded_neighbours_Å": {"O82": "Zn100 1.95, Zn70 1.99, Zn91 2.01, Zn94 2.02", "O105": "H111 1.26, Zn115 1.93, Zn99 2.05, Zn91 2.06", "H111": "O105 1.26, C124 1.40", "Zn115": "O105 1.93, O108 1.94, C117 1.95", "C124": "H128 1.10, H129 1.10, H111 1.40, C123 1.53, Zn94 2.25"}, "bader_charges_e": {"O82": -1.28, "O105": -1.25, "H111": 0.43, "Zn115": 1.03, "C124": -0.34}, "gap_eV": {"r²SCAN+rVV10": 1.43, "HSE06-D3(BJ)": 2.47}, "dipole_e_Å": -0.46, "other_bonds_since_the_reactants": "Zn94–C124 and O108–Zn115 formed, and Zn91–O108, Zn93–O104, Zn94–O105, Zn94–O106 and Zn96–O108 parted"}, {"state": "the path's end", "is": "a minimum", "energy_eV": -1.91, "lengths_Å": {"H111–C124": 1.09, "Zn115–O105": 1.88, "O105–H111": 2.6, "Zn115–C124": 3.91, "Zn115–O82": 4.36}, "bonded_neighbours_Å": {"O82": "Zn100 1.94, Zn70 1.99, Zn91 2.02, Zn94 2.06", "O105": "Zn115 1.88, Zn99 2.03, Zn91 2.05, Zn94 2.20", "H111": "C124 1.09", "Zn115": "O105 1.88, O108 2.01, C117 1.95", "C124": "H128 1.09, H111 1.09, H129 1.10, C123 1.52"}, "bader_charges_e": {"O82": -1.27, "O105": -1.26, "H111": 0.01, "Zn115": 1.03, "C124": 0.03}, "gap_eV": {"r²SCAN+rVV10": 1.42, "HSE06-D3(BJ)": 2.52}, "dipole_e_Å": -0.29, "other_bonds_since_the_reactants": "O108–Zn115 formed, and Zn91–O108, Zn93–O104 and Zn96–O108 parted"}, {"state": "the surface after the step", "is": "a minimum", "lengths_Å": {"Zn115–O105": 1.88, "Zn115–O82": 4.39}, "stiff_vibrations_per_cm": [1447, 3002, 3036], "bonded_neighbours_Å": {"O82": "Zn100 1.93, Zn70 1.99, Zn91 2.02, Zn94 2.06", "O105": "Zn115 1.88, Zn99 2.04, Zn91 2.05, Zn94 2.18", "Zn115": "O105 1.88, O108 2.02, C117 1.95"}, "bader_charges_e": {"O82": -1.27, "O105": -1.27, "Zn115": 1.02}, "gap_eV": {"r²SCAN+rVV10": 1.42, "HSE06-D3(BJ)": 2.51}, "band_edges_from_the_vacuum_eV": {"r²SCAN+rVV10": {"highest_filled": -5.17, "lowest_empty": -3.76}, "HSE06-D3(BJ)": {"highest_filled": -5.84, "lowest_empty": -3.32}}, "dipole_e_Å": -0.31, "other_bonds_since_the_reactants": "O108–Zn115 formed, and Zn91–O108, Zn93–O104 and Zn96–O108 parted"}, {"state": "the leaving gas", "is": "a molecule of C₂H₆", "lengths_Å": {"H111–C124": 1.09}, "bonded_neighbours_Å": {"H111": "C124 1.09", "C124": "H111 1.09, H129 1.09, H128 1.09, C123 1.52"}, "bader_charges_e": {"H111": -0.02, "C124": 0.06}, "homo_lumo_gap_eV": {"r²SCAN+rVV10": 8.37, "HSE06-D3(BJ)": 8.77}}]}, "structures": {"about": "Positions in Å of the reacting groups and the atoms that hold them, with the vacuum along +z. The slab is periodic in its plane, so two bonded atoms may be printed a cell apart. The minima and saddles are r²SCAN+rVV10's.", "the path's start": "Zn70 1.77 3.18 12.95; O82 1.73 3.16 15.02; Zn91 0.79 1.39 15.36; Zn94 0.84 4.92 15.52; Zn99 -1.97 3.23 15.38; Zn100 3.68 3.09 15.37; O105 -1.39 3.01 17.30; O108 -0.24 0.08 16.67; H111 -1.89 3.60 17.86; Zn115 0.55 3.31 17.50; C116 1.56 1.32 19.47; C117 1.93 2.07 18.19; H118 2.39 0.72 19.86; H119 1.26 2.00 20.27; H120 0.73 0.63 19.31; H121 2.24 1.34 17.43; H122 2.83 2.69 18.37; C123 1.97 6.01 18.22; C124 0.66 5.44 17.67; H125 2.51 6.56 17.45; H126 1.81 6.71 19.05; H127 2.63 5.23 18.58; H128 0.04 5.11 18.53; H129 0.03 6.24 17.27", "saddle 1": "Zn70 1.77 3.20 12.96; O82 1.73 3.17 15.01; Zn91 0.82 1.42 15.29; Zn94 0.82 4.89 15.69; Zn99 -2.00 3.24 15.32; Zn100 3.68 3.11 15.35; O105 -1.62 3.12 17.32; O108 -0.30 0.30 16.72; H111 -1.91 3.95 17.71; Zn115 0.21 2.86 17.62; C116 2.12 2.44 19.81; C117 1.90 2.17 18.31; H118 3.11 2.09 20.13; H119 2.06 3.51 20.04; H120 1.38 1.94 20.43; H121 1.96 1.10 18.10; H122 2.70 2.64 17.73; C123 2.11 5.87 18.20; C124 0.73 5.44 17.67; H125 2.53 6.65 17.56; H126 2.08 6.26 19.22; H127 2.82 5.04 18.19; H128 0.23 4.86 18.47; H129 0.08 6.32 17.58", "saddle 2": "Zn70 1.80 3.20 12.89; O82 1.84 3.20 14.88; Zn91 0.69 1.64 15.44; Zn94 0.87 4.84 15.55; Zn99 -1.78 3.10 15.40; Zn100 3.75 3.26 15.30; O105 -0.41 2.67 16.85; O108 -1.41 -0.01 17.18; H111 0.33 3.65 17.14; Zn115 -0.89 1.49 18.29; C116 -0.86 3.09 20.76; C117 -0.88 1.66 20.23; H118 -0.88 3.13 21.86; H119 0.04 3.63 20.44; H120 -1.72 3.67 20.41; H121 -1.76 1.13 20.61; H122 -0.02 1.10 20.61; C123 2.20 3.40 18.30; C124 1.29 4.49 17.73; H125 2.76 2.88 17.52; H126 2.93 3.78 19.02; H127 1.61 2.63 18.82; H128 0.67 4.90 18.53; H129 1.92 5.34 17.43", "the path's end": "Zn70 1.80 3.22 12.92; O82 1.87 3.27 14.91; Zn91 0.71 1.71 15.45; Zn94 0.66 4.77 15.63; Zn99 -1.79 3.13 15.33; Zn100 3.76 3.27 15.31; O105 -0.26 3.05 16.65; O108 -1.15 0.30 17.12; H111 1.45 4.35 18.11; Zn115 -0.79 2.01 18.13; C116 -0.70 3.47 20.68; C117 -1.06 2.12 20.05; H118 -0.88 3.49 21.76; H119 0.36 3.71 20.53; H120 -1.27 4.28 20.24; H121 -2.11 1.88 20.26; H122 -0.49 1.32 20.53; C123 2.67 2.62 18.54; C124 2.48 4.12 18.43; H125 2.54 2.12 17.57; H126 3.66 2.35 18.91; H127 1.94 2.18 19.23; H128 2.65 4.62 19.39; H129 3.17 4.57 17.70"}, "notes_on_the_results": {"doubts": ["Intermediate 2 lies 0.63 eV above intermediate 1. No path up to it was converged, so a higher saddle may lie there.", "By the surface after the step, Zn93–O104 parted too. The equation doesn't show that, and the energies include it.", "One of the potential's lowest adsorbed complexes reacted as DFT relaxed it, by this step or another, so there may be a way with no barrier, or a deeper well before the saddle.", "The barrier counts from a well 0.61 eV below the whole adsorbed gas, in which a ligand has passed to the surface (Zn94–C124 formed). It isn't that of a direct exchange."]}, "run_times": ["search for the step's paths with the learned potential PET-MAD and D3(BJ) (129 atoms): 5,291 s on 16 vCPUs (AMD EPYC).", "first guesses at the step's saddles with the learned potential PET-MAD and D3(BJ) (129 atoms): 490 s on 16 vCPUs (AMD EPYC).", "searches for saddles and their ends with a learned potential, and not DFT, 3 runs (129 atoms): 30 to 308 s each on one shared H100.", "turning groups about their bonds, with no energies: 2 s on 4 vCPUs (AMD EPYC).", "relaxations with a learned potential, and not DFT, 2 runs (121 to 129 atoms): 49 to 71 s each on one shared H100.", "checks of the proposed structures with the learned potential PET-MAD and D3(BJ), 2 runs (129 atoms): 35 to 264 s each on 8 vCPUs (Intel Xeon).", "r²SCAN+rVV10 relaxation in our DFT code, with the learned potential PET-MAD choosing the steps, 11 runs (114 to 129 atoms): 30 to 245 s each on 16 vCPUs (AMD EPYC, Intel Xeon).", "r²SCAN+rVV10 single point in our DFT code, with a search for lower electronic states, 17 runs (114 to 129 atoms): 41 to 68 s each on 16 vCPUs (AMD EPYC).", "r²SCAN+rVV10 relaxation of a molecule in our DFT code, with the learned potential PET-MAD choosing the steps, 3 runs (8 to 15 atoms): 30 to 36 s each on 8 vCPUs (AMD EPYC, Intel Xeon).", "r²SCAN+rVV10 single point of a molecule in our DFT code, with a search for lower electronic states, 3 runs (8 to 15 atoms): 28 to 37 s each on 8 vCPUs (AMD EPYC, Intel Xeon).", "r²SCAN+rVV10 search for saddles and their ends in our DFT code, with the learned potential PET-MAD choosing the steps (129 atoms): 1,511 s on 16 vCPUs (AMD EPYC).", "search for the lowest product with the learned potential PET-MAD and D3(BJ) (129 atoms): 408 s on 16 vCPUs (Intel Xeon).", "rev-vdW-DF2 single point in our DFT code, with a search for lower electronic states, 2 runs (114 to 121 atoms): 48 s each on 16 vCPUs (AMD EPYC).", "RPBE single point in our DFT code, with a search for lower electronic states, 2 runs (114 to 121 atoms): 33 to 42 s each on 16 vCPUs (AMD EPYC).", "HSE06-D3(BJ) single point in our DFT code, with a search for lower electronic states, 2 runs (114 to 121 atoms): 16 to 17 s each on one H200.", "ωB97M-V single point in our DFT code, with a search for lower electronic states, 2 runs (114 to 121 atoms): 21 to 23 s each on one H200.", "rev-vdW-DF2 single point of a molecule in our DFT code, with a search for lower electronic states, 2 runs (8 to 15 atoms): 20 to 21 s each on 8 vCPUs (AMD EPYC).", "RPBE single point of a molecule in our DFT code, with a search for lower electronic states, 2 runs (8 to 15 atoms): 12 to 14 s each on 8 vCPUs (AMD EPYC).", "HSE06-D3(BJ) single point of a molecule in our DFT code, with a search for lower electronic states, 2 runs (8 to 15 atoms): 25 to 31 s each on 8 vCPUs (AMD EPYC).", "ωB97M-V single point of a molecule in our DFT code, with a search for lower electronic states, 2 runs (8 to 15 atoms): 59 to 85 s each on 8 vCPUs (AMD EPYC).", "rev-vdW-DF2 single points on 6 structures in our DFT code, with a search for lower electronic states (129 atoms): 327 s on 16 vCPUs (AMD EPYC).", "RPBE single points on 6 structures in our DFT code, with a search for lower electronic states (129 atoms): 195 s on 16 vCPUs (AMD EPYC).", "HSE06-D3(BJ) single points on 6 structures in our DFT code, with a search for lower electronic states (129 atoms): 85 s on one H200.", "ωB97M-V single points on 6 structures in our DFT code, with a search for lower electronic states (129 atoms): 125 s on one H200.", "r²SCAN+rVV10 force constants by finite differences in our DFT code, 7 runs (114 to 129 atoms): 318 to 1,108 s each on 16 vCPUs (AMD EPYC).", "r²SCAN+rVV10 force constants by finite differences in our DFT code, 2 runs (8 to 15 atoms): 158 to 362 s each on 8 vCPUs (AMD EPYC)."]}